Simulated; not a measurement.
{"formula": "PaUSbN2", "space_group": "I4mm", "property": "magnetic ground state among collinear orders", "method": {"name": "r²SCAN", "program": "dft", "known_error": "On compounds of Ce, Yb and the actinides in our tests, it told rightly whether a magnet has a net moment or is an antiferromagnet in 29 of 41, and gave moments to 30 of 43 that have no magnetic order. Its competing phases and elements may have used any of our builds. Put on one zero, their energies agreed within 0.13 meV per atom in nine of ten, but about one magnetic run in fifty ended in another state."}, "notes": ["The moments are spins alone, and a site's is that within a sphere whose radius is about 0.4 of its atom's shortest bond.", "The values with spin–orbit coupling rest on a further run, with no atom moved and the spins started along c. All the others leave it out. A small change in an actinide's spin doesn't show that the coupling matters little.", "The polarisation is averaged over about 0.1 eV.", "Few compounds of Pa have been made, so a missing competing phase is likelier than usual.", "A partly filled 5f shell has several states in r²SCAN, and a calculation can end in one that is up to 0.1 eV per atom above the lowest, with another gap and another ranking of the magnetic orders. In our tests, r²SCAN's volumes for metals with moments on uranium ran from 4% too small to 7% too large. In our tests against measurement, r²SCAN bound U₂N₃ too strongly, by 0.12 to 0.15 eV per atom, though it had UN's formation energy right.", "The moments on uranium are the spins alone, without the orbital moment, which opposes the spin and is usually as large or larger. The real moments on uranium, and their order, may be quite different, and in many such metals they vanish.", "r²SCAN can give a metal moments that are too large, or that the real one lacks, and can choose the wrong order."], "caution": "Some of these results are doubtful; see the notes after them.", "values": {"magnetic_order": "ferromagnetic", "kind_of_order_is_decided_in_this_method": false, "net_moment_μB_per_formula_unit": 2.0, "magnetisation_T": 0.24, "site_moments_μB": {"Pa": 0.1, "U": 1.61, "Sb": -0.09, "N": -0.05}, "spin_polarisation_at_fermi_level_percent": 99, "whole_band_gap_of_the_insulating_spin_eV": 0.45, "with_spin_orbit": {"sizes_of_spin_moments_μB": {"U": 1.48}, "net_spin_moment_μB_per_formula_unit": 1.89}, "without_it_on_the_same_k_points": {"sizes_of_spin_moments_μB": {"U": 1.61}, "net_spin_moment_μB_per_formula_unit": 2.0}, "list_of_orders_from_another_structure_or_filling": [{"order": "spins opposed in half of the U–U pairs at 3.91 Å, half at 5.52 Å and half at 6.84 Å", "energy_meV_per_magnetic_atom": -40}, {"order": "spins opposed in half of the U–U pairs at 3.91 Å, half at 5.52 Å and 1/4 at 6.84 Å", "energy_meV_per_magnetic_atom": -39}, {"order": "spins opposed in half of the U–U pairs at 3.91 Å, all at 5.52 Å and half at 6.84 Å", "energy_meV_per_magnetic_atom": -35}, {"order": "spins opposed in 3/4 of the U–U pairs at 3.91 Å, half at 5.52 Å and half at 6.84 Å", "energy_meV_per_magnetic_atom": -33}, {"order": "spins opposed in all of the U–U pairs at 3.91 Å, none at 5.52 Å and half at 6.84 Å", "energy_meV_per_magnetic_atom": -32}, {"order": "parallel spins", "energy_meV_per_magnetic_atom": 0}]}, "structure": {"cell": {"a": 3.923, "c": 12.513}, "sites": [["Pa", "2a", 0, 0, 0], ["U", "2a", 0, 0, 0.3151], ["Sb", "2a", 0, 0, 0.6582], ["N", "4b", 0, 0.5, 0.4124]], "relaxed_in": "r²SCAN", "starting_structure": "a calculated one from the Alexandria database"}, "ground_state": {"method": "r²SCAN", "program": "dft", "energy_above_hull_meV_per_atom": 0}, "notes_on_the_results": {"notes": ["By their coarse meshes of k-points, the list's energies can be several meV off.", "The magnetic order is undecided, since an order that lay near or below parallel spins in rougher runs has no final run on this structure. The values are for the lowest that has one.", "This is the lowest state found from 12 collinear starts. The list's distances and energies, per U, are from rougher runs with fewer k-points, on the structure to which parallel spins first relaxed. With the two compared states relaxed and with the full k-points, the best other state lies 16.8 meV per U higher. The list leaves out further states, from +5.7 up.", "Parallel spins gain 71 meV per U on leaving the crystal's symmetry, under which the electrons share a degenerate level's orbitals equally. That comes from filling some of those orbitals rather than others, together with the distortion, and mostly from the filling if the atoms hardly move.", "Spin–orbit coupling, which the search of orders leaves out, splits an f shell's levels by itself, so the real crystal may gain nothing by distorting.", "A distortion to a lower symmetry strains the crystal by up to 0.3%, which is averaged out in the structure that is given.", "Another order, which lay 33 meV per U below parallel spins in the rougher runs, has no final run on this state's structure. So their lead may be smaller.", "The list is from before parallel spins gained 71 meV per U, so its differences hold much of that gain, and aren't couplings of the spins.", "It is a half-metal, with its gap in the minority spin. DFT can miss strong correlation in the 5f bands of protactinium and uranium, so the real states at the Fermi level may be quite different.", "The ground state's bands, in r²SCAN, touch or overlap only slightly, and that functional can close a real gap.", "Spin–orbit coupling takes the ground state's density of states at the Fermi level from 0.12 to 0.29 per eV per atom."]}}